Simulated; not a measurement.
{"formula": "MnGeTeO6", "space_group": "P312", "property": "refractive index and optical absorption", "method": {"name": "r²SCAN+U by independent particles, moved to HSE06's gap, without excitons, local fields, phonons or spin–orbit coupling", "program": "dft", "known_error": "We have no test on magnets, and in our tests on 54 other crystals with direct gaps over 1.2 eV, it missed the refractive index measured below the gap by 3% on average."}, "notes": ["In a magnet one shift for all transitions is crude, and those within an ion's own shell, which colour many such crystals, are missing. If p, d or f levels of Te form a band edge, spin–orbit coupling mixes them, which can brighten a weak or forbidden transition, though not one that parity forbids, and can shrink the spread between polarisations.", "The onsets share the error of HSE06's gap. In our tests on eight chalcogenides of divalent manganese, HSE06 missed the measured gap by 0.3 eV on average, and was about 1 eV too narrow in the one oxide.", "The remaining notes are on the crystal's structure and ground state.", "In our tests on oxides of divalent Mn or Ni, the gap in r²SCAN with a U was mostly too narrow, by up to 1.8 eV.", "r²SCAN+U can choose the wrong magnetic order, or give one to a crystal that really has none."], "caution": "Some of these results are doubtful; see the notes after them.", "structure": {"cell": {"a": 5.012, "c": 4.697}, "sites": [["Mn", "1a", 0, 0, 0], ["Ge", "1d", "1/3", "2/3", 0.5], ["Te", "1f", "2/3", "1/3", 0.5], ["O", "6l", 0.0045, 0.3655, 0.7235]], "relaxed_in": "r²SCAN+U (U = 1.7 eV on Mn)", "starting_structure": "a calculated one from the Open Quantum Materials Database"}, "values": {"refractive_index_at_long_wavelengths": 1.91, "electronic_permittivity": 3.64, "refractive_index_at_589_nm": 1.94, "refractive_index_at_589_nm_by_polarisation": {"across c": 1.97, "along c": 1.9}, "birefringence_at_long_wavelengths": 0.067, "birefringence_at_589_nm": 0.069, "abbe_number": 36, "onset_of_direct_absorption_at_1_per_μm_eV": 3.96, "onset_above_band_gap_eV": 0.74, "onset_of_direct_absorption_at_10_per_μm_eV": 4.75, "direct_absorption_at_589_nm_per_μm": 0, "efficiency_of_an_ideal_solar_cell_0.5_μm_thick_by_direct_absorption_percent": 0.4}, "ground_state": {"method": "r²SCAN+U", "program": "dft", "energy_above_hull_meV_per_atom": 0, "magnetic_order": "antiferromagnetic"}, "notes_on_the_results": {"notes": ["Every transition is moved up by 0.99 eV, which makes the least direct gap 3.32 eV, as in HSE06. The band gap in HSE06 is 3.22 eV, and without phonons nothing is absorbed between the two.", "The transition across r²SCAN+U's least direct gap is forbidden or nearly so: its Kane energy 2|p|²/m is under 0.01 eV. The first transition at that point whose mean Kane energy is 1 eV or more lies 1.31 eV higher.", "Direct absorption that is under 1 per μm, but can still matter in a thick piece, begins at the least direct gap of 3.32 eV.", "Some polarisation reaches 1 per μm at 3.91 eV, and at 4.00 eV all of them do, a spread of 0.08 eV. By axis, it is first reached at 3.97 eV across c and 3.92 eV along c.", "Up to 10 eV, the mean ε₂, smoothed, has peaks of 1.4 at 5.0 eV and 1.7 at 7.1 eV.", "The order of its spins splits polarisations that the given structure makes alike, so the spread of the onsets is unsure, and the birefringence may owe something to that order."]}, "run_times": {"this_property": ["HSE06 single point with band energies (36 atoms, 18 k-points, bands at 5 k-points, spin-polarised): 2.7 min on 16 vCPUs (AMD EPYC).", "r²SCAN+U single point with independent-particle optics, 2 runs (36 atoms, 128 k-points, spin-polarised): 2.3 min (1 k-point for the optics, 69 empty bands) and 94 min (115 empty bands) on 16 vCPUs (AMD EPYC).", "Together these used 26 vCPU-hours."]}}